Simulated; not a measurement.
{"formula": "HfIr3", "space_group": "Pm-3m", "property": "Raman spectrum", "method": {"name": "harmonic modes at Γ, from force constants by perturbation theory in r²SCAN", "program": "The DFT code, with our own scripts for the modes and their symmetries", "known_error": "In our tests on 8 metals, half of 23 measured Raman lines were met within 2.1%, but three were 13 to 15% off."}, "notes": ["The k-points can move a metal's low modes far: in our tests a denser mesh raised one by half in one metal, and made a large imaginary one real in another.", "The values leave out spin–orbit coupling."], "values": {"lines_allowed_by_symmetry": 0, "strongest_line_cm-1": null, "strongest_line_percent_of_area": null, "strongest_line_efficiency_1e-9_per_cm_per_sr": 0, "total_efficiency_1e-9_per_cm_per_sr": 0, "lines": [], "optical_modes_by_where_symmetry_allows_them": {"infrared": "2T1u", "neither Raman nor infrared": "T2u"}}, "structure": {"cell": {"a": 3.942}, "sites": [["Hf", "1a", 0, 0, 0], ["Ir", "3c", 0, 0.5, 0.5]], "relaxed_in": "r²SCAN", "starting_structure": "a measured one from the Crystallography Open Database"}, "ground_state": {"method": "r²SCAN", "program": "dft", "energy_above_hull_meV_per_atom": 0, "magnetic_order": "none"}, "notes_on_the_results": {"notes": ["There is no first-order Raman line. Weaker scattering by pairs of phonons isn't calculated.", "A separate calculation of its harmonic spectrum, by frozen waves, found no imaginary mode at its own wavevectors."]}, "run_times": {"this_property": ["r²SCAN DFPT Γ-point phonons with their ground state (4 atoms, 3,456 k-points): 3.0 min on 16 vCPUs (AMD EPYC)."]}}